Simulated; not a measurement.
{"formula": "CaMg(AsO4)F", "space_group": "C2/c", "property": "point defect", "of": {"defect": "Mn on Mg's site"}, "method": {"name": "HSE06 supercell at one k-point, with the atoms held where r²SCAN left them after a search in PBEsol, and corrected for its size", "program": "VASP 6.6.1, with our DFT code for the band gap and the permittivities, and pydefect 0.10.1 for the correction", "known_error": "Twelve levels of V to Ni in five semiconductors, none an oxide or halide, lay 0.2 eV too near the valence band on average and up to 0.75."}, "notes": ["Charges from +3 to −1 were calculated, in a supercell of 80 atoms whose images lie 10.0 Å apart. There, at one mean-value k-point, away from Γ, VASP relaxed 28 defect structures with PBEsol, and then, with r²SCAN, the best at each charge that the defect held. A relaxation stops, often at its first step in the second functional, once it is predicted to gain under 4 meV more in the first or 8 meV in the second, and that gain is counted. One that runs out of steps may have up to 50 meV left. The size correction (after Kumagai and Oba) uses a static permittivity of 7.9 to 15.1 by axis.", "VASP then ran HSE06 on four of the defect's structures and on the perfect cell, with the atoms held. Those are the states that were stable in r²SCAN or might become so, with any other spin that lay lowest in PBEsol but that neither of the two could hold, and the hybrid hasn't tested any other charge. The valence-band top is the perfect cell's highest level, moved by r²SCAN's step from its k-point to the true top, and the gap of 6.3 eV is HSE06's by our DFT code.", "Where Mn has a partly filled d or f shell, its levels are less sure, since its structures and spins come from semilocal functionals, and a hybrid too can misplace such a shell.", "Only the nearest neighbours are listed, so longer bonds may be left out.", "The remaining notes are on the crystal's structure and ground state.", "The gap in r²SCAN is typically 20 to 30% too narrow, by our tests."], "caution": "Some of these results are doubtful; see the notes after them.", "structure": {"cell": {"a": 6.698, "b": 8.944, "c": 7.066, "beta": 113.42}, "sites": [["Ca", "4e", 0, 0.3322, 0.25], ["Mg", "4a", 0, 0, 0], ["As", "4e", 0, 0.6787, 0.25], ["O", "8f", 0.1133, 0.2152, 0.6203], ["O", "8f", 0.179, 0.438, 0.9231], ["F", "4e", 0, 0.0818, 0.25]], "relaxed_in": "r²SCAN", "starting_structure": "a calculated one from the Materials Project"}, "values": {"host_band_gap_eV": 6.32, "stable_charges": [2, 1, 0], "transition_levels": [{"charges": "+2/+1", "above_valence_band_eV": 1.19, "below_conduction_band_eV": 5.12}, {"charges": "+1/0", "above_valence_band_eV": 2.73, "below_conduction_band_eV": 3.58}]}, "ground_state": {"method": "r²SCAN", "program": "our DFT code", "energy_above_hull_meV_per_atom": 0, "magnetic_order": "none"}, "notes_on_the_results": {"notes": ["As the Fermi level rises through the gap, the defect's charge goes from +2 to +1, then 0. (+2/+1) lies 1.19 eV above the valence-band top and 5.12 eV below the conduction-band bottom. (+1/0) lies 2.73 eV above the valence-band top and 3.58 eV below the conduction-band bottom. No negative state was found to be stable in the gap.", "Counting from the valence-band top, the study from r²SCAN's energies, in the same gap, has (+2/+1) at 1.84 eV; (+1/0) at 3.10 eV.", "At a charge of +2, with three unpaired electrons and 97% of the atoms' spin on one Mn, it has 2 F at 1.84 Å and 4 O at 1.89 to 1.92 Å, where Mg had 2 F at 1.91 Å and 4 O at 2.07 to 2.12 Å. At a charge of +1, with four unpaired electrons and 96% of the atoms' spin on one Mn, it has 4 O at 1.91 to 2.04 Å and 2 F at 1.98 Å, where Mg had 2 F at 1.91 Å and 4 O at 2.07 to 2.12 Å. At a charge of 0, with five unpaired electrons and 96% of the atoms' spin on one Mn, it has 2 F at 2.01 Å and 4 O at 2.13 to 2.18 Å, where Mg had 2 F at 1.91 Å and 4 O at 2.07 to 2.12 Å.", "In HSE06 some of the charge is in a band at a charge of +3, so that state is left out.", "HSE06 often makes so wide a gap too narrow, by a few tenths of an eV or, in the widest, by over 2 eV, so levels may lie further from one edge or both than is given, and one just inside the true gap may be missed.", "The remaining notes are on the crystal's structure and ground state.", "The crystal's relaxation began in space group Cc with 16 atoms in the primitive cell, and ended within 0.03 Å of the higher symmetry of space group C2/c."]}, "run_times": {"this_property": ["Our DFT code, r²SCAN single point (16 atoms, 48 k-points): 9 s on 4 vCPUs (AMD EPYC).", "Our DFT code, HSE06 single point (16 atoms, 30 k-points): 26 s on 16 vCPUs (AMD EPYC).", "Our DFT code, r²SCAN single point with band energies (16 atoms, 120 k-points, bands at 4 k-points): 17 s on 4 vCPUs (AMD EPYC).", "Our DFT code, r²SCAN DFPT Γ-point phonons, permittivity and Born charges with their ground state (16 atoms, 48 k-points, further k-points of its own for the field's response): 34 s on 16 vCPUs (AMD EPYC).", "pydefect, finite-size charge corrections, 33 runs: 2 to 3 s each on 4 vCPUs (AMD EPYC), summing to 77 s.", "Its runs, timed or not, include those on the perfect crystal, and the semilocal search for the defect's structures."]}}